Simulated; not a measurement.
{"formula": "Rb5YO4", "space_group": "Pmmn", "property": "relaxed structure and formation energy", "method": {"name": "r²SCAN+rVV10", "program": "dft"}, "notes": ["A learned potential took the relaxation's first steps, and DFT finished it. No distortion of lower symmetry was looked for, except any that an order of spins or orbitals brings, so the crystal may be unstable against one.", "The hull is built from a list of measured and predicted phases of these elements, in the same method. Most of those were relaxed by a learned potential and then loosely by DFT, which in a few left the potential's cell as it was.", "In our tests the cohesive energies of 22 transition metals missed by 0.4 eV per atom on average, and a compound carries its elements' errors in proportion.", "A label such as Rb1 counts that element's sites, in the structure's order.", "The formation energy is relative to bcc Rb, hcp Y (ferromagnetic in r²SCAN+rVV10, unlike the real metal; the moments lower that metal by about 40 meV per Y atom) and O₂ molecules.", "Our list of phases has no other structure of this formula, so none was compared.", "The gap in r²SCAN+rVV10 is typically 20 to 30% too narrow, by our tests."], "structure": {"origin_choice": 2, "cell": {"a": 8.426, "b": 8.926, "c": 6.54}, "sites": [["Rb", "2a", 0.25, 0.25, 0.1642], ["Rb", "8g", 0.0152, 0.5609, 0.26], ["Y", "2b", 0.25, 0.75, 0.7847], ["O", "4e", 0.25, 0.5448, 0.9618], ["O", "4f", 0.5317, 0.25, 0.3876]], "relaxed_in": "r²SCAN+rVV10", "before_relaxation": {"source": "a calculated one from the Alexandria database", "space_group": "Pmmn", "origin_choice": 2, "cell": {"a": 8.57, "b": 9.162, "c": 6.657}, "sites": [["Rb", "2a", 0.25, 0.25, 0.1747], ["Rb", "8g", 0.0132, 0.5611, 0.2585], ["Y", "2b", 0.25, 0.75, 0.7859], ["O", "4e", 0.25, 0.5476, 0.9625], ["O", "4f", 0.5335, 0.25, 0.3872]]}}, "values": {"formation_energy_eV_per_atom": -1.854, "energy_above_hull_meV_per_atom": 28, "cohesive_energy_eV_per_atom": 3.84, "band_gap_eV": 2.13, "gap_is_direct": true, "least_direct_gap_eV": 2.13, "density_g_per_cm3": 3.92, "volume_Å3_per_atom": 24.6, "magnetic_order": "none", "dimensions_of_bonding": 3, "is_polar": false, "nearest_neighbours_Å": {"Y–O": 2.16, "Rb–O": 2.78}, "neighbours": {"Rb1": "4 O (2 at 2.79 and 2 at 2.95 Å) [RbO₄ tetrahedron, angles 104 to 127°]", "Rb2": "4 O at 2.78 to 2.93 Å [RbO₄, with angles of 74 to 130°]", "Y": "4 O (2 at 2.16 and 2 at 2.17 Å) [YO₄ tetrahedron, angles 106 to 117°]", "O1": "1 Y at 2.17 Å and 5 Rb (2 at 2.78, 2 at 2.83 and 1 at 2.95 Å)", "O2": "1 Y at 2.16 Å and 5 Rb (1 at 2.79, 2 at 2.86 and 2 at 2.93 Å)"}, "shortest_distances_of_other_pairs_Å": {"Rb–Rb": 3.33, "Rb–Y": 3.58}, "lowest_mixture_of_other_formulas": [{"formula": "Rb2O", "space_group": "Fm-3m", "share_of_atoms": 0.6, "formation_energy_eV_per_atom": -1.123, "structure_is_from": "the Materials Project"}, {"formula": "RbYO2", "space_group": "R-3m", "share_of_atoms": 0.4, "formation_energy_eV_per_atom": -3.021, "structure_is_from": "the Materials Project"}], "energy_above_that_mixture_meV_per_atom": 28}, "notes_on_the_results": {"notes": ["The relaxed crystal is itself among the listed phases, one from Alexandria.", "No moments survive from a start with parallel spins.", "The band gap is direct, at Γ."], "on_the_method": {"known_error": "On compounds with a large volume per atom in our tests, it missed measured formation enthalpies by 0.06 eV per atom and volumes by 1.7% on average. Its competing phases and elements may have used any of our builds. Put on one zero, their energies agreed within 0.13 meV per atom in nine of ten, but about one magnetic run in fifty ended in another state."}}, "run_times": {"relaxation_and_ground_state": ["The learned potential PET-MAD, first guess at the structure, which DFT may not use (20 atoms): 11 s on 4 vCPUs (AMD EPYC).", "r²SCAN+rVV10 single point (20 atoms, 24 k-points, spin-polarised): 37 s on 4 vCPUs (Intel Xeon).", "r²SCAN+rVV10 single point (20 atoms, 72 k-points): 6 s on 16 vCPUs (AMD EPYC).", "r²SCAN+rVV10 relaxation (20 atoms, 24 k-points, 6 steps): 8 s on 16 vCPUs (AMD EPYC).", "r²SCAN+rVV10 single point with band energies, 2 runs (20 atoms, 24 k-points): 6 s (bands at 11 k-points) and 11 s (bands at 57 k-points) on 16 vCPUs (AMD EPYC).", "Together these used 11 vCPU-minutes."]}}